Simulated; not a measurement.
{"formula": "MgZn2MnS4", "space_group": "I-42m", "property": "band gap", "method": {"name": "HSE06, without phonons or spin–orbit coupling", "program": "dft", "known_error": "In our tests on eight chalcogenides of divalent manganese, HSE06 missed the measured gap by 0.3 eV on average, and was about 1 eV too narrow in the one oxide."}, "notes": ["Whether the gap is direct is judged in the zone of the magnetic cell, which is twice as large as the crystal's primitive cell and folds its bands.", "Excitations within a partly filled d shell can absorb light far below this gap.", "The remaining notes are on the crystal's structure and ground state.", "r²SCAN can choose the wrong magnetic order, or give one to a crystal that really has none."], "values": {"band_gap_eV": 3.36, "gap_type": "direct", "least_direct_gap_eV": 3.36}, "structure": {"cell": {"a": 5.488, "c": 11.092}, "sites": [["Mg", "2a", 0, 0, 0], ["Zn", "4d", 0, 0.5, 0.25], ["Mn", "2b", 0, 0, 0.5], ["S", "8i", 0.2477, 0.2477, 0.3694]], "relaxed_in": "r²SCAN", "starting_structure": "a calculated one from the Alexandria database"}, "ground_state": {"method": "r²SCAN", "program": "dft", "energy_above_hull_meV_per_atom": 30, "band_gap_eV": 2.54, "magnetic_order": "antiferromagnetic"}, "run_times": {"this_property": ["HSE06 single point with band energies (16 atoms, 24 k-points, bands at 5 k-points, spin-polarised): 83 s on 16 vCPUs (AMD EPYC)."]}}